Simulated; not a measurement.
{"formula": "BiSc6Se3S2", "space_group": "C2/m", "property": "relaxed structure and formation energy", "method": {"name": "r²SCAN", "program": "dft", "known_error": "On compounds other than oxides and halides in our tests, it missed measured formation enthalpies by 0.06 eV per atom and volumes by 1.6% on average. Its competing phases and elements may have used any of our builds. Put on one zero, their energies agreed within 0.13 meV per atom in nine of ten, but about one magnetic run in fifty ended in another state."}, "notes": ["A learned potential took the relaxation's first steps, and DFT finished it. No distortion of lower symmetry was looked for, except any that an order of spins or orbitals brings, so the crystal may be unstable against one.", "The values with spin–orbit coupling rest on a further run, with no atom moved. All the others leave it out.", "The hull is built from a list of measured and predicted phases of these elements, in the same method. Most of those were relaxed by a learned potential and then loosely by DFT, which in a few left the potential's cell as it was.", "In our tests the cohesive energies of 22 transition metals missed by 0.4 eV per atom on average, and a compound carries its elements' errors in proportion.", "Without spin–orbit coupling, which lowers free atoms of Tl, Pb, Bi and Po, the cohesive energy is too high.", "The states at the Fermi level are averaged over about 0.1 eV.", "A label such as Sc1 counts that element's sites, in the structure's order.", "Our list of phases has no other structure of this formula, so none was compared."], "values": {"formation_energy_eV_per_atom": -1.702, "energy_above_hull_meV_per_atom": 90, "cohesive_energy_eV_per_atom": 5.03, "band_gap_eV": 0.0, "states_at_fermi_level_per_eV_per_atom": 0.47, "unenhanced_sommerfeld_coefficient_mJ_per_K2_per_mol_of_atoms": 1.1, "density_g_per_cm3": 5.23, "volume_Å3_per_atom": 20.62, "magnetic_order": "none", "formation_energy_with_spin_orbit_eV_per_atom": -1.699, "band_gap_with_spin_orbit_eV": 0.0, "states_at_fermi_level_with_spin_orbit_per_eV_per_atom": 0.47, "dimensions_of_bonding": 3, "is_polar": false, "nearest_neighbours_Å": {"Sc–S": 2.57, "Sc–Se": 2.65, "Bi–Sc": 2.86}, "neighbours": {"Bi": "6 Sc (4 at 2.86 and 2 at 2.91 Å) [octahedron, angles 82 to 98°]", "Sc1": "3 S (1 at 2.57 and 2 at 2.62 Å), 3 Se (2 at 2.86 and 1 at 2.87 Å) and 7 Sc at 3.51 to 3.68 Å [ScS₃Se₃ octahedron, angles 84 to 95°]", "Sc2": "2 S at 2.61 Å, 3 Se (1 at 2.66 and 2 at 2.92 Å), 1 Bi at 2.91 Å and 3 Sc (1 at 3.51 and 2 at 3.61 Å)", "Sc3": "1 S at 2.58 Å, 3 Se (2 at 2.65 and 1 at 2.88 Å), 2 Bi at 2.86 Å and 3 Sc (1 at 3.62 and 2 at 3.68 Å)", "Se1": "6 Sc (4 at 2.65 and 2 at 2.87 Å)", "Se2": "6 Sc at 2.66 to 2.92 Å", "S": "6 Sc at 2.57 to 2.62 Å"}, "shortest_distances_of_other_pairs_Å": {"Bi–Bi": 3.87}, "lowest_mixture_of_other_formulas": [{"formula": "Sc2SeS", "space_group": "P6_3/mmc", "share_of_atoms": 0.667, "formation_energy_eV_per_atom": -2.017, "structure_is_by_analogy": true}, {"formula": "ScBi", "space_group": "P6_3/mmc", "share_of_atoms": 0.167, "formation_energy_eV_per_atom": -0.85, "structure_is_from": "our own calculations"}, {"formula": "ScSe", "space_group": "P6_3/mmc", "share_of_atoms": 0.167, "formation_energy_eV_per_atom": -1.836, "structure_is_by_analogy": true}], "energy_above_that_mixture_meV_per_atom": 90}, "structure": {"cell": {"a": 16.896, "b": 3.87, "c": 7.784, "beta": 103.54}, "sites": [["Bi", "2a", 0, 0, 0], ["Sc", "4i", 0.1743, 0, 0.5705], ["Sc", "4i", 0.1763, 0, 0.1209], ["Sc", "4i", 0.4877, 0, 0.7247], ["Se", "2c", 0, 0, 0.5], ["Se", "4i", 0.3375, 0, 0.1658], ["S", "4i", 0.3307, 0, 0.6586]], "relaxed_in": "r²SCAN", "before_relaxation": {"source": "a calculated one from the Alexandria database", "space_group": "C2/m", "cell": {"a": 16.933, "b": 3.872, "c": 7.817, "beta": 103.46}, "sites": [["Bi", "2a", 0, 0, 0], ["Sc", "4i", 0.1735, 0, 0.5711], ["Sc", "4i", 0.1772, 0, 0.1217], ["Sc", "4i", 0.4865, 0, 0.7224], ["Se", "2c", 0, 0, 0.5], ["Se", "4i", 0.3386, 0, 0.1647], ["S", "4i", 0.3299, 0, 0.6579]]}}, "notes_on_the_results": {"notes": ["Through its 3 Se and 3 S, Sc1 shares edges with 12 Sc, and corners with 6 Sc (Sc–S/Se–Sc 172 to 180°). Through its 3 Se and 2 S, Sc2 shares edges with 8 Sc, and corners with 9 Sc (Sc–S/Se–Sc 94 to 176°). Through its 3 Se and 1 S, Sc3 shares edges with 5 Sc, and corners with 10 Sc (Sc–S/Se–Sc 94 to 180°). That count leaves out Bi.", "The formation energy is relative to rhombohedral Bi, hcp Sc (ferromagnetic in r²SCAN, unlike the real metal; the moments lower that metal by about 40 meV per Sc atom), trigonal Se and orthorhombic S₈.", "The ScSe in the mixture lies 33 meV per atom below a measured form, which is in space group Fm-3m (COD 1537916).", "No lower state came from starting with parallel spins."]}, "run_times": {"relaxation_and_ground_state": ["The learned potential PET-MAD, first guess at the structure, which DFT may not use (12 atoms): 11 s on 4 vCPUs (Intel Xeon).", "r²SCAN single point, 2 runs (12 atoms): 15 s (135 k-points, light settings) and 16 s (36 k-points, spin-polarised) on 4 vCPUs (AMD EPYC).", "r²SCAN single point, 3 runs (12 atoms): from 10 s (135 k-points, spin-polarised, light settings) to 15 s (405 k-points) on 16 vCPUs (AMD EPYC), summing to 36 s.", "r²SCAN relaxation, 2 runs (12 atoms): 14 s (160 k-points, 6 steps) and 22 s (405 k-points, 4 steps) on 16 vCPUs (AMD EPYC).", "r²SCAN single point with band energies (12 atoms, 200 k-points, bands at 282 k-points): 13 s on 16 vCPUs (AMD EPYC).", "r²SCAN single point with density of states (12 atoms, 96 k-points, 768-point k-mesh for the density of states): 11 s on 16 vCPUs (AMD EPYC).", "r²SCAN+SOC single point with density of states (12 atoms, 96 k-points, 768-point k-mesh for the density of states): 53 s on 16 vCPUs (AMD EPYC).", "Together these used 43 vCPU-minutes."]}}